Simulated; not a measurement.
{"material": "monolayer HfS₂ on Ta(110)", "family": "contacts to monolayer semiconductors", "design": {"channel": "HfS2", "contact": "Ta", "face": null}, "system": "monolayer HfS₂ on Ta(110)", "channel": "HfS₂", "contact": "Ta", "contact_structure": "bcc", "contact_face": "(110)", "method": "One unstrained sheet on a slab of the contact, relaxed in r²SCAN+rVV10 by our DFT code, with 0.1 eV of Gaussian smearing, from a structure that the learned potential PET-MAD had chosen and relaxed. The free sheet's HSE06 band edges, with spin–orbit shifts from r²SCAN in VASP, are placed by the electrostatic potential at the sheet's innermost atoms. The values are the cells' weighted mean.", "check_against_measurements": {"summary": "Against published spectra of 18 monolayers on clean conductors (such as those of Bruix et al.), hole barriers were 0.20 eV off (root mean square, and 0.64 at worst), and the change from one channel to another 0.13 eV off, while three monolayer transistors' electron barriers (Xing et al. and Liu et al.) were 0.16 to 0.63 eV under the calculated ones. The change from one contact to another is much less sure: in those spectra it was 0.23 eV off, no better than predicting no change (0.20), and in devices, mostly of thicker flakes that were calculated as one sheet, it was 0.34 eV off against 0.42, a gain that rests on one laboratory's series, with only 5 of 14 large calculated changes measured at half their size or more. One more measured contact gave no result, as its relaxation didn't settle. A later comparison, with one spectrum each of MoSSe, WSSe, PtTe₂, phosphorene, arsenene and PbI₂ (such as that of Sakano et al.), was worse: their hole barriers were 0.38 eV off (0.73 for phosphorene), and a change of channel 0.41 eV, against 0.73 for predicting none. Beyond those, only the dichalcogenides of Mo and W, PtSe₂, InSe and GaSe were compared. The other properties, the metallic compounds and most of the other contacts weren't.", "properties": {"electron barrier": {"bar": "missed, with an error of 0.23 eV in a change of contact in spectra, against 0.20 for predicting no change, though it met the bar in devices and, over all the spectra, for a change of channel", "least_change_taken_as_resolved": "0.45 eV"}, "hole barrier": {"bar": "missed, with an error of 0.23 eV in a change of contact in spectra, against 0.20 for predicting no change, though it met the bar in devices and, over all the spectra, for a change of channel", "least_change_taken_as_resolved": "0.45 eV"}}, "failed": {"a barrier's change between two contacts, against spectra": "an error in a change of 0.23 eV, against a bar of 0.40 and 0.20 for predicting no change, though it beat that against devices"}}, "limits": "This is an ideal, clean and static contact to an undoped sheet, unlike a metal that is evaporated straight onto one. The free sheet's edges are moved rigidly, which leaves out the contact's screening of the gap and the mixing of their states. Barriers read from transistors can be far lower. Only pure Fe, Co and Ni have spin, and no charge density wave is looked for. The sheet can shift one thin slab's work function by up to about 0.3 eV.", "caution": "Some of these results are doubtful; see the notes after them.", "definitions": "The electron barrier is the sheet's conduction edge less the Fermi level, and the hole barrier the Fermi level less its valence edge. The spacing is between the two facing planes of atoms. The work of separation parts the two without letting either relax.", "free_sheet": {"structure": "1T", "lattice_A": [3.633, 3.633], "ionisation_energy_eV": 6.946, "electron_affinity_eV": 4.893}, "values": {"electron_barrier_eV": 0.521, "hole_barrier_eV": 1.532, "work_function_of_slab_underside_eV": 4.988, "vacuum_level_change_on_adding_sheet_eV": -0.015, "rigid_work_of_separation_J_per_m2": 2.82, "spacing_between_outer_planes_A": 1.95}, "cells": [{"contact_thickness": "4 planes", "contact_strains": [0.0257, -0.0327], "area_A2": 68.59, "weight": 0.5, "values": {"electron_barrier_eV": 0.517, "hole_barrier_eV": 1.537, "work_function_of_slab_underside_eV": 4.985, "vacuum_level_change_on_adding_sheet_eV": -0.021, "rigid_work_of_separation_J_per_m2": 2.809, "spacing_between_outer_planes_A": 1.949}, "largest_force_eV_per_A": 0.022, "structure_from_learned_potential": {"cell_A": [[-7.266, 0.0, 0.0], [1.817, -9.439, 0.0], [0.0, 0.0, 26.049]], "symbols": ["Hf", "S", "S", "Hf", "S", "S", "Hf", "S", "S", "Hf", "S", "S", "Hf", "S", "S", "Hf", "S", "S", "Ta", "Ta", "Ta", "Ta", "Ta", "Ta", "Ta", "Ta", "Ta", "Ta", "Ta", "Ta", "Ta", "Ta", "Ta", "Ta", "Ta", "Ta", "Ta", "Ta", "Ta", "Ta", "Ta", "Ta", "Ta", "Ta", "Ta", "Ta", "Ta", "Ta", "Ta", "Ta", "Ta", "Ta", "Ta", "Ta"], "positions_A": [[-8.049, -8.851, 17.751], [-8.051, -6.72, 19.049], [-6.25, -7.949, 16.015], [-9.66, -5.691, 17.289], [-9.871, -3.572, 18.529], [-7.614, -4.871, 15.926], [-4.342, -8.927, 17.623], [-4.192, -6.819, 18.948], [-2.472, -7.949, 16.114], [-6.12, -5.821, 17.748], [-6.167, -3.528, 18.59], [-4.457, -5.243, 15.954], [-8.067, -2.625, 17.06], [-7.993, -0.677, 18.83], [-6.232, -1.335, 15.813], [-4.376, -2.786, 16.861], [-4.404, -0.739, 18.803], [-2.682, -1.136, 15.904], [0.058, 0.054, 13.962], [-4.576, -1.12, 13.926], [-1.972, -2.169, 13.88], [0.573, -3.149, 14.071], [-4.033, -4.138, 13.879], [-1.466, -5.249, 13.819], [1.193, -6.263, 14.099], [-3.407, -7.288, 13.968], [-0.81, -8.434, 14.12], [-5.753, -7.866, 11.641], [-3.129, -8.915, 11.641], [-2.321, -0.524, 11.641], [0.303, -1.573, 11.641], [-4.34, -2.622, 11.641], [-1.716, -3.671, 11.641], [0.908, -4.72, 11.641], [-3.734, -5.768, 11.641], [-1.11, -6.817, 11.641], [-6.055, -6.293, 9.245], [-3.431, -7.342, 9.245], [-0.807, -8.391, 9.245], [-7.266, 0.0, 9.245], [-4.642, -1.049, 9.245], [-2.018, -2.098, 9.245], [0.606, -3.146, 9.245], [-4.037, -4.195, 9.245], [-1.413, -5.244, 9.245], [-6.358, -4.72, 7.0], [-3.734, -5.768, 7.0], [-1.11, -6.817, 7.0], [-5.753, -7.866, 7.0], [-3.129, -8.915, 7.0], [-2.321, -0.524, 7.0], [-6.964, -1.573, 7.0], [-4.34, -2.622, 7.0], [-1.716, -3.671, 7.0]]}, "structure_after_dft": {"cell_A": [[-7.266, 0.0, 0.0], [1.817, -9.439, 0.0], [0.0, 0.0, 26.049]], "symbols": ["Hf", "S", "S", "Hf", "S", "S", "Hf", "S", "S", "Hf", "S", "S", "Hf", "S", "S", "Hf", "S", "S", "Ta", "Ta", "Ta", "Ta", "Ta", "Ta", "Ta", "Ta", "Ta", "Ta", "Ta", "Ta", "Ta", "Ta", "Ta", "Ta", "Ta", "Ta", "Ta", "Ta", "Ta", "Ta", "Ta", "Ta", "Ta", "Ta", "Ta", "Ta", "Ta", "Ta", "Ta", "Ta", "Ta", "Ta", "Ta", "Ta"], "positions_A": [[-8.112, -8.891, 17.802], [-8.128, -6.706, 18.976], [-6.356, -7.961, 15.98], [-9.654, -5.659, 17.049], [-9.872, -3.612, 18.432], [-7.531, -4.895, 15.88], [-4.411, -8.975, 17.536], [-4.217, -6.871, 18.832], [-2.467, -7.987, 16.116], [-6.162, -5.797, 17.797], [-6.19, -3.519, 18.573], [-4.547, -5.28, 15.947], [-8.096, -2.67, 16.917], [-8.035, -0.727, 18.756], [-6.229, -1.352, 15.767], [-4.398, -2.788, 16.82], [-4.484, -0.753, 18.795], [-2.738, -1.119, 15.91], [0.07, 0.074, 13.988], [-4.542, -1.104, 13.944], [-1.947, -2.17, 13.906], [0.601, -3.154, 14.083], [-4.026, -4.131, 13.918], [-1.501, -5.253, 13.867], [1.18, -6.271, 14.08], [-3.407, -7.286, 14.002], [-0.812, -8.422, 14.074], [-5.753, -7.866, 11.628], [-3.129, -8.915, 11.628], [-2.321, -0.524, 11.628], [0.303, -1.573, 11.628], [-4.34, -2.622, 11.628], [-1.716, -3.671, 11.628], [0.908, -4.72, 11.628], [-3.734, -5.768, 11.628], [-1.11, -6.817, 11.628], [-6.055, -6.293, 9.304], [-3.431, -7.342, 9.304], [-0.807, -8.391, 9.304], [-7.266, 0.0, 9.304], [-4.642, -1.049, 9.304], [-2.018, -2.098, 9.304], [0.606, -3.146, 9.304], [-4.037, -4.195, 9.304], [-1.413, -5.244, 9.304], [-6.358, -4.72, 7.04], [-3.734, -5.768, 7.04], [-1.11, -6.817, 7.04], [-5.753, -7.866, 7.04], [-3.129, -8.915, 7.04], [-2.321, -0.524, 7.04], [-6.964, -1.573, 7.04], [-4.34, -2.622, 7.04], [-1.716, -3.671, 7.04]]}}, {"contact_thickness": "5 planes", "contact_strains": [0.0257, -0.0327], "area_A2": 68.59, "weight": 0.5, "values": {"electron_barrier_eV": 0.526, "hole_barrier_eV": 1.527, "work_function_of_slab_underside_eV": 4.99, "vacuum_level_change_on_adding_sheet_eV": -0.01, "rigid_work_of_separation_J_per_m2": 2.832, "spacing_between_outer_planes_A": 1.951}, "largest_force_eV_per_A": 0.035, "structure_from_learned_potential": {"cell_A": [[-7.266, 0.0, 0.0], [1.817, -9.439, 0.0], [0.0, 0.0, 28.416]], "symbols": ["Hf", "S", "S", "Hf", "S", "S", "Hf", "S", "S", "Hf", "S", "S", "Hf", "S", "S", "Hf", "S", "S", "Ta", "Ta", "Ta", "Ta", "Ta", "Ta", "Ta", "Ta", "Ta", "Ta", "Ta", "Ta", "Ta", "Ta", "Ta", "Ta", "Ta", "Ta", "Ta", "Ta", "Ta", "Ta", "Ta", "Ta", "Ta", "Ta", "Ta", "Ta", "Ta", "Ta", "Ta", "Ta", "Ta", "Ta", "Ta", "Ta", "Ta", "Ta", "Ta", "Ta", "Ta", "Ta", "Ta", "Ta", "Ta"], "positions_A": [[-5.642, -15.205, 19.432], [-5.566, -13.252, 21.195], [-3.809, -13.921, 18.178], [-7.443, -11.992, 20.116], [-7.444, -9.862, 21.416], [-5.644, -11.09, 18.379], [-1.951, -15.365, 19.232], [-1.983, -13.317, 21.167], [-0.257, -13.719, 18.27], [-3.733, -12.065, 19.979], [-3.59, -9.959, 21.312], [-1.861, -11.084, 18.476], [-5.518, -8.961, 20.108], [-5.56, -6.67, 20.958], [-3.851, -8.376, 18.321], [-1.793, -8.83, 19.664], [-1.997, -6.709, 20.902], [0.248, -8.012, 18.292], [-0.017, 0.031, 16.461], [-4.621, -0.999, 16.325], [-2.021, -2.14, 16.478], [0.661, -3.094, 16.326], [-3.972, -4.266, 16.286], [-1.368, -5.315, 16.243], [1.178, -6.295, 16.432], [-3.426, -7.285, 16.24], [-0.859, -8.398, 16.178], [-5.753, -7.866, 14.007], [-3.129, -8.915, 14.007], [-2.321, -0.524, 14.007], [0.303, -1.573, 14.007], [-4.34, -2.622, 14.007], [-1.716, -3.671, 14.007], [0.908, -4.72, 14.007], [-3.734, -5.768, 14.007], [-1.11, -6.817, 14.007], [-6.055, -6.293, 11.637], [-3.431, -7.342, 11.637], [-0.807, -8.391, 11.637], [-7.266, 0.0, 11.637], [-4.642, -1.049, 11.637], [-2.018, -2.098, 11.637], [0.606, -3.146, 11.637], [-4.037, -4.195, 11.637], [-1.413, -5.244, 11.637], [-6.358, -4.72, 9.237], [-3.734, -5.768, 9.237], [-1.11, -6.817, 9.237], [-5.753, -7.866, 9.237], [-3.129, -8.915, 9.237], [-2.321, -0.524, 9.237], [-6.964, -1.573, 9.237], [-4.34, -2.622, 9.237], [-1.716, -3.671, 9.237], [-6.661, -3.146, 7.0], [-4.037, -4.195, 7.0], [-1.413, -5.244, 7.0], [-6.055, -6.293, 7.0], [-3.431, -7.342, 7.0], [-0.807, -8.391, 7.0], [-7.266, 0.0, 7.0], [-4.642, -1.049, 7.0], [-2.018, -2.098, 7.0]]}, "structure_after_dft": {"cell_A": [[-7.266, 0.0, 0.0], [1.817, -9.439, 0.0], [0.0, 0.0, 28.416]], "symbols": ["Hf", "S", "S", "Hf", "S", "S", "Hf", "S", "S", "Hf", "S", "S", "Hf", "S", "S", "Hf", "S", "S", "Ta", "Ta", "Ta", "Ta", "Ta", "Ta", "Ta", "Ta", "Ta", "Ta", "Ta", "Ta", "Ta", "Ta", "Ta", "Ta", "Ta", "Ta", "Ta", "Ta", "Ta", "Ta", "Ta", "Ta", "Ta", "Ta", "Ta", "Ta", "Ta", "Ta", "Ta", "Ta", "Ta", "Ta", "Ta", "Ta", "Ta", "Ta", "Ta", "Ta", "Ta", "Ta", "Ta", "Ta", "Ta"], "positions_A": [[-5.69, -15.235, 19.282], [-5.619, -13.282, 21.102], [-3.815, -13.944, 18.115], [-7.518, -12.018, 20.145], [-7.541, -9.834, 21.318], [-5.761, -11.092, 18.322], [-1.98, -15.348, 19.188], [-2.073, -13.316, 21.139], [-0.322, -13.691, 18.254], [-3.813, -12.101, 19.861], [-3.628, -10.003, 21.167], [-1.865, -11.11, 18.458], [-5.577, -8.91, 20.156], [-5.6, -6.639, 20.939], [-3.967, -8.389, 18.312], [-1.798, -8.777, 19.38], [-2.01, -6.745, 20.795], [0.327, -8.015, 18.228], [-0.02, 0.024, 16.426], [-4.62, -1.002, 16.335], [-2.027, -2.132, 16.422], [0.67, -3.074, 16.344], [-3.942, -4.249, 16.292], [-1.347, -5.31, 16.254], [1.207, -6.301, 16.425], [-3.409, -7.28, 16.274], [-0.889, -8.406, 16.202], [-5.753, -7.866, 13.98], [-3.129, -8.915, 13.98], [-2.321, -0.524, 13.98], [0.303, -1.573, 13.98], [-4.34, -2.622, 13.98], [-1.716, -3.671, 13.98], [0.908, -4.72, 13.98], [-3.734, -5.768, 13.98], [-1.11, -6.817, 13.98], [-6.055, -6.293, 11.654], [-3.431, -7.342, 11.654], [-0.807, -8.391, 11.654], [-7.266, 0.0, 11.654], [-4.642, -1.049, 11.654], [-2.018, -2.098, 11.654], [0.606, -3.146, 11.654], [-4.037, -4.195, 11.654], [-1.413, -5.244, 11.654], [-6.358, -4.72, 9.314], [-3.734, -5.768, 9.314], [-1.11, -6.817, 9.314], [-5.753, -7.866, 9.314], [-3.129, -8.915, 9.314], [-2.321, -0.524, 9.314], [-6.964, -1.573, 9.314], [-4.34, -2.622, 9.314], [-1.716, -3.671, 9.314], [-6.661, -3.146, 7.062], [-4.037, -4.195, 7.062], [-1.413, -5.244, 7.062], [-6.055, -6.293, 7.062], [-3.431, -7.342, 7.062], [-0.807, -8.391, 7.062], [-7.266, 0.0, 7.062], [-4.642, -1.049, 7.062], [-2.018, -2.098, 7.062]]}}], "notes_on_the_results": {"notes": ["a bond in the sheet has changed by over 10%, so the barriers only say where the free sheet's edges would lie"]}, "run_times": ["starting structure from the learned potential PET-MAD, 2 runs (54 to 63 atoms): 57 to 64 s each on 16 vCPUs (AMD EPYC).", "r²SCAN+rVV10 relaxation in our DFT code, 2 runs (54 to 63 atoms): 318 to 696 s each on 16 vCPUs (AMD EPYC).", "r²SCAN+rVV10 single point in our DFT code, 2 runs (54 to 63 atoms): 136 to 157 s each on 16 vCPUs (AMD EPYC).", "r²SCAN+rVV10 single points on the whole and its two parts in our DFT code, 2 runs (54 to 63 atoms): 109 to 279 s each on 16 vCPUs (AMD EPYC)."]}